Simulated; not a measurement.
{"reaction": "[Ru(H₂O)₆]³⁺ + C₅H₇NO₄²⁻ ⇌ [Ru(C₅H₈NO₄)(OH)(H₂O)₃]⁺ + 2 H₂O", "what": "Binding of C₅H₇NO₄²⁻, to give Ru(III) with 1 × L-glutamate, at a net charge of +1", "ligand": {"name": "L-glutamate", "as_a_neutral_molecule": "C₅H₉NO₄", "SMILES_without_its_movable_protons,_and_with_its_donors_numbered": "[NH2:1][C@@H](CCC([O-:4])=[O:5])C([O-:2])=[O:3]"}, "about": "An equilibrium in water at 25 °C and infinite dilution, of the sort that decides what wet etches, cleans and polishes dissolve and keep in solution. A complex here has one central atom, and is given in its lowest form found, with whatever number of bound waters that has. Ions and ligands are crossed to fill series, so many of these species would really precipitate, polymerise or react further, or form too slowly to be seen, and none of that is considered.", "series": ["Binding of C₅H₇NO₄²⁻, to give M(III) with 1 × L-glutamate, at a net charge of +1", "Binding of L, with a charge of −2, to give Ru(III) with 1 × L, at a net charge of +1", "Binding of C₅H₇NO₄²⁻, to give Ru(III) with n × L-glutamate, at a net charge of +3 − 2n"], "method": {"solvent": "There are two models of the water, both inside a continuum. The fuller one gives each solute 12 explicit outer waters, beyond any that are bound to its centre. The other has no outer waters. The continuum has no hydrogen bonds, and hydrates small or highly charged ions too weakly, so without outer waters a reaction that neutralises charge is often too favourable by many powers of ten.", "structures": "The learned potential OrbMol-v2, with a cheap continuum and corrections from DFT, searched the number of bound waters, the donors, the protons' places, the shape and the conformation. The lowest forms were then relaxed in B3LYP-D4 by PySCF, in C-PCM water with SMD's radii, with def2-SVP on H to F, def2-TZVP on heavier atoms (less the main groups' f functions), and diffuse functions on N, chalcogens and halogens. They were ranked by their free energy in ωB97M-V, the main method, less 8 kJ/mol for each bound water, which is our estimate of its gain from outer waters. The lowest was given outer waters, as were any close second and any likely form with one or two more bound waters, which may last only among outer ones. The lowest of those was then taken, by that method and the potential's vibrations, or by DFT's own where those were in doubt. It's used in every method. The model with no outer waters uses the form from which that cluster was begun, which needn't be its own lowest. Except under its clusters, a species is described below as it is with no outer waters.", "outer_waters": "The learned potential searched about 250 arrangements of the outer waters on that form, and B3LYP-D4 relaxed the whole of the likeliest cluster in which the solute keeps its protons and ligands. Its vibrations are from one-sided differences of DFT's forces, less the potential's estimate of their anharmonic error. A solute X has the chemical potential of X(H₂O)₁₂, less that of (H₂O)₁₂ at a twelfth of the liquid's concentration. One minimum so stands for the liquid's many arrangements. Bound waters may come off as it relaxes, which leaves more than 12 outer ones, and those further ones are subtracted at water's own chemical potential. The solute's conformation isn't searched again among the waters, so it may keep an inner hydrogen bond that they would really open. A free ligand, or an ion with only water's ligands, usually has the mean of two or three independent searches. Any CCSD(T) value with outer waters is ωB97M-V's, plus what CCSD(T) changes in the reaction without them, in which each proton is for this counted as H₃O⁺ less H₂O. There is none if a species has another form among the waters.", "free_energies": "All methods share the terms for nuclear motion: a rigid rotor with B3LYP-D4's unscaled harmonic vibrations, from differences of its forces, with Grimme's free-rotor entropy for modes under about 100 cm⁻¹. Small imaginary wavenumbers, which waters' nearly free turns often give, count as real. The terms include the spin's multiplicity and the symmetry number, which for a complex and its clusters is that of its donors on the nearest ideal polyhedron, halved if it's chiral and its ligand isn't. A linear complex has the whole molecule's, if that is larger. Other forms, conformers and orbital degeneracy aren't counted. Solutes are at 1 mol/L, and water is the pure liquid.", "energies": "Final energies are single points by PySCF, in the def2-TZVPD basis with density fitting, in SMD's continuum of water at 25 °C, with SMD18's radii for Br and I and at least 2 Å for each metal. Elements past Kr have def2's scalar-relativistic core potentials, and there is no other relativity, no spin–orbit coupling and no counterpoise correction. The second continuum is C-PCM, with 1.2 times the van der Waals radii (1.32 Å for H, and at least 2.4 Å for metals) and no surface tensions. The values in a vacuum are on the same structures. There most ions with two or more negative charges don't bind their last electrons, which only the basis holds in. Open shells are unrestricted. Several fillings of the centre's open shell were tried where its levels lie close.", "water": "With outer waters, a water molecule's chemical potential is the step from (H₂O)₁₂ to (H₂O)₁₃, by the means of about 16 searches of each. Without them, it's that of one molecule in the continuum, at 55.34 mol/L.", "properties": "Charges, spins and Wiberg's bond orders are of ωB97M-V's orbitals in SMD, in intrinsic atomic orbitals that are built on the free atoms' Hartree–Fock orbitals. The frontier levels are that calculation's too, where the lowest empty one is often a diffuse state, and the dipole is about the centre of mass.", "tests": "Of 464 species that were searched again with twice the starts, 13 came out over 14 kJ/mol lower with outer waters, which is 2.5 powers of ten in a constant, and 13 as much higher. The largest fall was 25 kJ/mol. Of 925 searches of outer waters on ions that had several, 1 ended over 25 kJ/mol above their middle one, or the lower of two. Such a stray is left out, but wouldn't be noticed in a complex with a ligand, which nearly always has only one. In 189 reactions with no outer waters, ωB97M-V/def2-QZVPPD was 2.9 kJ/mol from the main method on average (4.2% of their free energies' mean size). In 189 reactions with no outer waters, ωB97M-V by Psi4 was 0.9 kJ/mol from the main method on average (1.3% of their free energies' mean size).", "runs": "The runs below include those on rival forms, whose warnings needn't apply to the forms that are used."}, "results": [{"model": "with 12 outer waters", "equation": "[Ru(H₂O)₆]³⁺ + C₅H₇NO₄²⁻ ⇌ [Ru(C₅H₈NO₄)(OH)(H₂O)₃]⁺ + 2 H₂O", "known_error": "Against 553 binding constants that were measured, or follow from measured constants, ωB97M-V's values with 12 outer waters were 2.5 powers of ten off on average (50% of their mean size), with a mean error of +1.8. The other methods' average misses were: PBE0-D3(BJ) 3.3, r²SCAN-D4 2.9, CCSD(T) 2.5 (on 131). Between like-charged cases that differ only in the ion or the ligand, the 2741 changes were off by 67% of their measured mean size, and 92% of the 1754 of a power of ten or more had the right sign. Within one oxidation state, the 2708 changes were off by 67% of their measured mean size, and 92% of the 1736 of a power of ten or more had the right sign. The check of ωB97M-V, whose marks were 2 powers of ten, 50% and 85%, was missed. For the 172 with a ligand that we class, like this one, as binding by two donors, the mean error was +2.3, with a standard deviation of 1.8. For the 22 with this case's charges, the mean error was +1.6, with a standard deviation of 1.7. For the 4 with this ligand, the mean error was +2.7. Too few have this ion to give an error for those.", "scatter": "Independent searches of one solute's outer waters scatter by about 6 kJ/mol, which here is a standard deviation of about 1.3 in the value.", "log₁₀ K of binding": {"ωB97M-V": 18.2, "PBE0-D3(BJ)": 20.5, "r²SCAN-D4": 20.2}, "agreement": "The 3 methods agree in sign, and span 2.3, or 13% of ωB97M-V's value. They share the structures and the model of the water, whose errors aren't in that spread."}, {"model": "with no outer waters", "equation": "[Ru(H₂O)₆]³⁺ + C₅H₇NO₄²⁻ ⇌ [Ru(C₅H₈NO₄)(OH)(H₂O)₃]⁺ + 2 H₂O", "known_error": "Against 553 binding constants that were measured, or follow from measured constants, ωB97M-V's values with no outer waters were 9.3 powers of ten off on average (185% of their mean size), with a mean error of +9.3. The other methods' average misses were: PBE0-D3(BJ) 10.0, r²SCAN-D4 10.1, LC-ωPBE-D3(BJ) 10.4, CCSD(T) 9.1 (on 188). Between like-charged cases that differ only in the ion or the ligand, the 2741 changes were off by 121% of their measured mean size, and 93% of the 1754 of a power of ten or more had the right sign. Within one oxidation state, the 2708 changes were off by 120% of their measured mean size, and 93% of the 1736 of a power of ten or more had the right sign. The check of ωB97M-V, whose marks were 2 powers of ten, 50% and 85%, was missed. For the 172 with a ligand that we class, like this one, as binding by two donors, the mean error was +9.8, with a standard deviation of 4.6. For the 22 with this case's charges, the mean error was +14.4, with a standard deviation of 6.3. For the 4 with this ligand, the mean error was +13.5. Too few have this ion to give an error for those.", "log₁₀ K of binding": {"ωB97M-V": 39.4, "PBE0-D3(BJ)": 41.9, "r²SCAN-D4": 42.3, "LC-ωPBE-D3(BJ)": 40.2}, "agreement": "The 4 methods agree in sign, and span 2.9, or 7% of ωB97M-V's value. They share the structures and the model of the water, whose errors aren't in that spread.", "in_another_continuum": {"ωB97M-V in C-PCM": 57.6}}], "free_energy's_parts_kJ_per_mol": {"ωB97M-V energy in a vacuum": -2616.3, "ωB97M-V SMD solvation": 2405.7, "B3LYP-D4 nuclear motion, with spin and symmetry": -14.1, "total with no outer waters": -224.8, "ωB97M-V change to the model with outer waters": 120.8, "total with 12 outer waters": -104.0}, "species": [{"species": "[Ru(H₂O)₆]³⁺", "spin": "doublet", "spins_tried": ["doublet"], "ωB97M-V_⟨S²⟩": 0.752, "coordination_number": 6, "shape": "octahedral", "bonds_to_the_centre": [{"donor": "H₂O", "B3LYP-D4_lengths_Å": [2.025, 2.026, 2.033, 2.034, 2.084, 2.084], "ωB97M-V_bond_orders": [0.41, 0.41, 0.41, 0.41, 0.35, 0.35]}], "ωB97M-V_charges_e": {"Ru": 1.47, "H₂O, on average": 0.26}, "ωB97M-V_spin_on_the_centre": 0.92, "most_positive_proton": {"on": "O", "ωB97M-V_charge_e": 0.459, "B3LYP-D4_bond_length_Å": 0.975}, "ωB97M-V_levels_eV": {"highest filled": -10.667, "lowest empty": -1.834}, "ωB97M-V_dipole_D": 0.03, "ωB97M-V_SMD_solvation_energy_kJ_per_mol": -1990.6, "B3LYP-D4_zero_point_energy_kJ_per_mol": 409.2, "symmetry_number": 24, "searched": {"relaxations by the learned potential": 396, "constitutions ranked by DFT": 6, "forms that DFT began to relax": 10}, "its_clusters_with_outer_waters": [{"hydrogen_bonds_given_to_the_outer_waters": 12, "hydrogen_bonds_taken_from_them": 2, "ωB97M-V_charge_on_them_e": 0.99, "B3LYP-D4_bonds_to_the_centre_Å": {"H₂O": [2.018, 2.02, 2.039, 2.05, 2.105, 2.11]}, "ωB97M-V_chemical_potential_less_that_with_no_outer_waters_kJ_per_mol": -108.7}, {"hydrogen_bonds_given_to_the_outer_waters": 12, "hydrogen_bonds_taken_from_them": 2, "ωB97M-V_charge_on_them_e": 0.98, "B3LYP-D4_bonds_to_the_centre_Å": {"H₂O": [2.026, 2.027, 2.041, 2.057, 2.096, 2.103]}, "ωB97M-V_chemical_potential_less_that_with_no_outer_waters_kJ_per_mol": -104.3}, {"hydrogen_bonds_given_to_the_outer_waters": 12, "hydrogen_bonds_taken_from_them": 2, "ωB97M-V_charge_on_them_e": 1.02, "B3LYP-D4_bonds_to_the_centre_Å": {"H₂O": [2.021, 2.027, 2.031, 2.058, 2.094, 2.121]}, "ωB97M-V_chemical_potential_less_that_with_no_outer_waters_kJ_per_mol": -104.6}]}, {"species": "C₅H₇NO₄²⁻", "spin": "singlet", "most_positive_proton": {"on": "N", "ωB97M-V_charge_e": 0.292, "B3LYP-D4_bond_length_Å": 1.022}, "ωB97M-V_most_negative_donor's_charge_e": -0.79, "ωB97M-V_levels_eV": {"highest filled": -8.97, "lowest empty": 1.193}, "ωB97M-V_dipole_D": 11.01, "ωB97M-V_SMD_solvation_energy_kJ_per_mol": -866.5, "B3LYP-D4_zero_point_energy_kJ_per_mol": 330.0, "symmetry_number": 1, "searched": {"relaxations by the learned potential": 220, "constitutions ranked by DFT": 1, "forms that DFT began to relax": 5}, "its_clusters_with_outer_waters": [{"hydrogen_bonds_given_to_the_outer_waters": 0, "hydrogen_bonds_taken_from_them": 9, "ωB97M-V_charge_on_them_e": -0.71, "ωB97M-V_chemical_potential_less_that_with_no_outer_waters_kJ_per_mol": -39.1}, {"hydrogen_bonds_given_to_the_outer_waters": 1, "hydrogen_bonds_taken_from_them": 10, "ωB97M-V_charge_on_them_e": -0.72, "ωB97M-V_chemical_potential_less_that_with_no_outer_waters_kJ_per_mol": -47.2}, {"hydrogen_bonds_given_to_the_outer_waters": 1, "hydrogen_bonds_taken_from_them": 10, "ωB97M-V_charge_on_them_e": -0.74, "ωB97M-V_chemical_potential_less_that_with_no_outer_waters_kJ_per_mol": -45.8}]}, {"species": "[Ru(C₅H₈NO₄)(OH)(H₂O)₃]⁺", "spin": "doublet", "spins_tried": ["doublet"], "ωB97M-V_⟨S²⟩": 0.753, "coordination_number": 6, "shape": "octahedral", "opposite_each_other": ["H₂O and OH", "H₂O and amine N of C₅H₈NO₄", "H₂O and carboxyl O (like atom 2) of C₅H₈NO₄"], "bonds_to_the_centre": [{"donor": "carboxyl O (like atom 2) of C₅H₈NO₄", "B3LYP-D4_lengths_Å": [2.001], "ωB97M-V_bond_orders": [0.48]}, {"donor": "amine N of C₅H₈NO₄", "B3LYP-D4_lengths_Å": [2.061], "ωB97M-V_bond_orders": [0.47]}, {"donor": "OH", "B3LYP-D4_lengths_Å": [1.935], "ωB97M-V_bond_orders": [0.73]}, {"donor": "H₂O", "B3LYP-D4_lengths_Å": [2.112, 2.15, 2.162], "ωB97M-V_bond_orders": [0.3, 0.26, 0.25]}], "ωB97M-V_charges_e": {"Ru": 1.29, "C₅H₈NO₄": -0.26, "H₂O, on average": 0.15, "OH": -0.49}, "ωB97M-V_spin_on_the_centre": 0.87, "the_ligands'_movable_protons_are_on": {"carboxyl O (like atom 4)": 1}, "most_positive_proton": {"on": "O", "ωB97M-V_charge_e": 0.446, "B3LYP-D4_bond_length_Å": 0.972}, "ωB97M-V_levels_eV": {"highest filled": -9.084, "lowest empty": -0.411}, "ωB97M-V_dipole_D": 15.81, "ωB97M-V_SMD_solvation_energy_kJ_per_mol": -389.7, "B3LYP-D4_zero_point_energy_kJ_per_mol": 614.2, "symmetry_number": 1, "searched": {"relaxations by the learned potential": 264, "constitutions ranked by DFT": 32, "forms that DFT began to relax": 9}, "other_forms": [{"form": "[Ru(C₅H₇NO₄)(H₂O)₃]⁺", "spin": "doublet", "shape": "octahedral", "donors": {"amine N of C₅H₇NO₄": 1, "carboxyl O (like atom 4) of C₅H₇NO₄": 1, "carboxyl O (like atom 2) of C₅H₇NO₄": 1, "H₂O": 3}, "free_energy_above_it_with_no_outer_waters_kJ_per_mol": {"ωB97M-V": -6.0, "PBE0-D3(BJ)": -6.6, "r²SCAN-D4": -3.8, "LC-ωPBE-D3(BJ)": -11.3}}, {"form": "[Ru(C₅H₈NO₄)(OH)(H₂O)₂]⁺", "spin": "doublet", "shape": "octahedral", "donors": {"amine N of C₅H₈NO₄": 1, "carboxyl O (like atom 4) of C₅H₈NO₄": 1, "carboxyl O (like atom 2) of C₅H₈NO₄": 1, "H₂O": 2, "OH": 1}, "the_ligands'_movable_protons_are_on": {"carboxyl O (like atom 4)": 1}, "free_energy_above_it_with_no_outer_waters_kJ_per_mol": {"ωB97M-V": 5.3, "PBE0-D3(BJ)": 5.3, "r²SCAN-D4": 4.6, "LC-ωPBE-D3(BJ)": 3.7}}], "B3LYP-D4_harmonic_wavenumbers_cm⁻¹": "21 48 63 84 87 108 119 127 145 154 173 180 190 198 223 248 262 263 306 326 340 371 386 393 406 453 487 507 534 551 573 581 596 604 647 672 681 725 734 745 793 840 880 926 938 958 963 998 1076 1108 1156 1177 1212 1230 1241 1300 1338 1363 1369 1388 1406 1429 1454 1590 1597 1598 1602 1676 1718 3073 3083 3086 3129 3142 3275 3464 3525 3686 3720 3732 3748 3789 3797 3803", "B3LYP-D4_atoms_Å": "Ru 0.000 0.000 0.000; N -0.560 0.357 1.951; C 0.396 -0.272 2.909; C -0.295 -0.905 4.121; C -1.338 -2.003 3.828; C -0.769 -3.240 3.188; O -0.247 -4.100 4.054; O -0.764 -3.458 1.981; C 1.369 -1.208 2.179; O 1.394 -1.135 0.880; O 2.121 -1.945 2.814; H -1.508 -0.001 2.098; H -0.612 1.363 2.137; H 1.045 0.533 3.288; H 0.484 -1.296 4.791; H -0.812 -0.102 4.669; H -2.135 -1.630 3.169; H -1.801 -2.290 4.782; O -1.203 -1.781 -0.063; O 1.072 1.609 0.083; O 0.643 -0.403 -2.025; O -1.617 0.996 -0.925; H 1.324 1.898 -0.809; H -2.145 -1.630 -0.241; H 0.429 -1.305 -2.320; H -1.937 1.800 -0.483; H 1.602 -0.313 -2.156; H -1.146 -2.354 0.748; H 0.134 -4.865 3.579; H -1.469 1.237 -1.856", "forms_compared_with_outer_waters": {"about": "Each is from its own search, and as DFT left it. Their free energies are by ωB97M-V and the learned potential's vibrations, and are unsure by about 10 kJ/mol. ", "forms": [{"form": "[Ru(C₅H₈NO₄)(OH)(H₂O)₃]⁺", "spin": "doublet", "shape": "octahedral", "donors": {"amine N of C₅H₈NO₄": 1, "carboxyl O (like atom 2) of C₅H₈NO₄": 1, "H₂O": 3, "OH": 1}, "the_ligands'_movable_protons_are_on": {"carboxyl O (like atom 4)": 1}, "free_energy_kJ_per_mol": 0}, {"form": "[Ru(C₅H₇NO₄)(H₂O)₃]⁺", "spin": "doublet", "shape": "octahedral", "donors": {"amine N of C₅H₇NO₄": 1, "carboxyl O (like atom 4) of C₅H₇NO₄": 1, "carboxyl O (like atom 2) of C₅H₇NO₄": 1, "H₂O": 3}, "free_energy_kJ_per_mol": 7}]}, "its_clusters_with_outer_waters": [{"hydrogen_bonds_given_to_the_outer_waters": 7, "hydrogen_bonds_taken_from_them": 7, "ωB97M-V_charge_on_them_e": 0.16, "B3LYP-D4_bonds_to_the_centre_Å": {"carboxyl O (like atom 2) of C₅H₈NO₄": [2.011], "amine N of C₅H₈NO₄": [2.071], "OH": [1.96], "H₂O": [2.094, 2.123, 2.168]}, "ωB97M-V_chemical_potential_less_that_with_no_outer_waters_kJ_per_mol": -47.2}], "the_first_cluster's_B3LYP-D4_atoms_Å": "Ru 0.000 0.000 0.000; N -0.423 0.208 2.016; C 0.526 -0.577 2.858; C -0.165 -1.383 3.966; C -1.178 -2.455 3.516; C -0.564 -3.576 2.716; O 0.105 -4.454 3.412; O -0.673 -3.639 1.483; C 1.464 -1.421 1.992; O 1.379 -1.284 0.703; O 2.276 -2.179 2.528; H -1.394 -0.079 2.184; H -0.377 1.192 2.293; H 1.195 0.143 3.352; H 0.617 -1.844 4.586; H -0.700 -0.669 4.610; H -1.984 -2.013 2.917; H -1.627 -2.891 4.420; O -1.365 -1.622 -0.118; O 1.208 1.533 0.184; O 0.503 -0.283 -2.090; O -1.538 1.270 -0.636; H 1.657 1.754 -0.662; H -1.372 -2.025 -1.026; H 0.024 -1.080 -2.436; H -1.469 2.118 -0.124; H 1.467 -0.434 -2.279; H -1.160 -2.360 0.521; H 0.652 -5.111 2.826; H -1.436 1.529 -1.594; O -0.681 3.376 0.824; H -0.590 4.222 0.361; H 0.156 2.877 0.636; O -0.935 -2.483 -2.605; H -0.306 -3.263 -2.559; H -1.546 -2.644 -3.339; O 3.144 -0.697 -2.550; H 3.349 -0.940 -3.466; H 3.220 -1.531 -2.024; O 3.326 1.247 1.839; H 3.622 2.150 2.024; H 2.528 1.358 1.257; O 0.857 -4.412 -2.292; H 0.492 -4.979 -1.574; H 1.575 -3.894 -1.853; O -3.532 -0.465 1.339; H -2.907 -0.893 0.721; H -3.682 0.411 0.953; O 2.844 2.067 -2.043; H 2.395 2.381 -2.842; H 3.061 1.130 -2.234; O 3.560 -4.262 1.313; H 3.175 -3.468 1.762; H 4.447 -4.373 1.688; O 2.768 -2.891 -0.998; H 3.284 -3.458 -0.387; H 2.237 -2.331 -0.381; O 1.577 -6.040 2.034; H 2.347 -5.478 1.769; H 1.066 -6.176 1.206; O -0.956 1.750 -3.207; H -0.255 1.081 -3.035; H -0.488 2.591 -3.321; O -0.154 -5.812 -0.120; H -0.928 -6.386 -0.229; H -0.452 -5.061 0.445"}], "run_times": ["a search by a learned potential (OrbMol-v2, with a cheap continuum), with single points by B3LYP-D4 in C-PCM water in PySCF, 3 runs (3 to 19 atoms): 18 to 195 s each on 8 vCPUs (AMD EPYC).", "relaxation of the likeliest forms by B3LYP-D4 in C-PCM water, in PySCF, 3 runs (17 to 19 atoms): 288 to 863 s each on 8 vCPUs (AMD EPYC).", "a search by a learned potential (OrbMol-v2, with a cheap continuum), with single points and forces by B3LYP-D4 in C-PCM water in PySCF (19 atoms): 160 s on 8 vCPUs (Intel Xeon).", "relaxation of the likeliest forms by B3LYP-D4 in C-PCM water, in PySCF (3 atoms): 17 s on 4 vCPUs (AMD EPYC).", "vibrations by B3LYP-D4 in C-PCM water, in PySCF (3 atoms): 5 s on 4 vCPUs (AMD EPYC).", "def2-TZVPD single points in PySCF, in four functionals in SMD water, and in ωB97M-V also in C-PCM and a vacuum, 9 runs (3 to 19 atoms): 11 to 653 s each on 4 vCPUs (AMD EPYC, Intel Xeon).", "vibrations by B3LYP-D4 in C-PCM water, in PySCF, 4 runs (17 to 27 atoms): 266 to 1,459 s each on 16 vCPUs (AMD EPYC).", "a search of outer waters by a learned potential (OrbMol-v2, with a cheap continuum), 8 runs (53 to 66 atoms): 602 to 1,793 s each on 32 vCPUs (AMD EPYC, Intel Xeon).", "relaxation with outer waters by B3LYP-D4 in C-PCM water, in PySCF, 6 runs (53 to 55 atoms): 729 to 1,447 s each on 16 vCPUs (AMD EPYC, Intel Xeon).", "vibrations with outer waters by B3LYP-D4 in C-PCM water, in PySCF, 21 runs (53 to 66 atoms): 1,477 to 5,309 s each on 32 vCPUs (AMD EPYC, Intel Xeon).", "def2-TZVPD single points in PySCF, in three functionals in SMD water, 6 runs (53 to 55 atoms): 1,030 to 2,246 s each on 16 vCPUs (AMD EPYC, Intel Xeon).", "a search by a learned potential (OrbMol-v2, with a cheap continuum), with single points by B3LYP-D4 in C-PCM water in PySCF (17 atoms): 163 s on 16 vCPUs (AMD EPYC).", "a search by a learned potential (OrbMol-v2, with a cheap continuum), with single points and forces by B3LYP-D4 in C-PCM water in PySCF (33 atoms): 2,068 s on 16 vCPUs (Intel Xeon).", "relaxation of the likeliest forms by B3LYP-D4 in C-PCM water, in PySCF (33 atoms): 1,901 s on 16 vCPUs (AMD EPYC).", "def2-TZVPD single points in PySCF, in four functionals in SMD water, and in ωB97M-V also in C-PCM and a vacuum, 4 runs (27 to 33 atoms): 1,143 to 2,105 s each on 8 vCPUs (AMD EPYC).", "vibrations by B3LYP-D4 in C-PCM water, in PySCF (30 atoms): 1,329 s on 32 vCPUs (Intel Xeon).", "relaxation with outer waters by B3LYP-D4 in C-PCM water, in PySCF, 2 runs (63 to 66 atoms): 1,445 to 2,552 s each on 32 vCPUs (AMD EPYC, Intel Xeon).", "def2-TZVPD single points in PySCF, in three functionals in SMD water, 2 runs (63 to 66 atoms): 1,724 to 2,365 s each on 32 vCPUs (AMD EPYC, Intel Xeon)."]}